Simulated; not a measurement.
{"formula": "Ba2SrZn9", "space_group": "R-3m", "property": "plasma frequency and Fermi velocity", "method": {"name": "r²SCAN", "program": "The DFT code and BoltzTraP2 26.3.1", "known_error": "In our tests on 28 metals, its plasma frequencies missed the measured ones by 13% in the median and were mostly too high, most of all in the magnets Fe and FeSn, at 1.7 and 2.6 times the measured."}, "notes": ["BoltzTraP2 interpolated the bands from 612 irreducible k-points. The sums over the Fermi surface are at 300 K, without spin–orbit coupling. The plasma frequency is Drude's, unscreened. All electrons are taken to have one mean free path λ, which isn't calculated. Correlations that make electrons heavier are left out."], "caution": "The crystal's structure or ground state is in some doubt; see the notes after the results.", "values": {"plasma_frequency_eV": 4.24, "rms_fermi_velocity_1e5_m_per_s": 5.79, "resistivity_times_mean_free_path_1e-16_ohm_m2": 17.0, "lowest_plasma_frequency_eV": 4.11, "highest_plasma_frequency_eV": 4.29, "resistivity_times_mean_free_path_along_best_axis_1e-16_ohm_m2": 16.4, "resistivity_times_mean_free_path_along_worst_axis_1e-16_ohm_m2": 18.4}, "structure": {"cell": {"a": 6.316, "c": 23.334}, "sites": [["Ba", "6c", 0, 0, 0.1547], ["Sr", "3a", 0, 0, 0], ["Zn", "3b", 0, 0, 0.5], ["Zn", "6c", 0, 0, 0.3094], ["Zn", "18h", 0.1994, 0.8006, 0.2622]], "relaxed_in": "r²SCAN", "starting_structure": "a calculated one from the Alexandria database"}, "ground_state": {"method": "r²SCAN", "program": "dft", "energy_above_hull_meV_per_atom": 64, "magnetic_order": "none"}, "notes_on_the_results": {"notes": ["The plasma frequency is 4.29 eV in the ab plane and 4.11 along c, with a root mean square of 4.24. On their own k-mesh, these sums have 0.46 states per eV and atom at the Fermi level.", "The resistivity times λ is 16.4 × 10⁻¹⁶ Ω m² in the ab plane and 18.4 along c, with a harmonic mean of 17.0.", "The remaining notes are on the crystal's structure and ground state.", "The crystal's relaxation moved far from the starting structure."]}, "run_times": {"this_property": ["r²SCAN single point with band energies (12 atoms, 196 k-points, bands at 40 k-points): 33 s on 4 vCPUs (Intel Xeon).", "r²SCAN single point with band energies, 6 runs (12 atoms, 196 k-points): from 11 s (bands at 101 k-points) to 33 s (bands at 612 k-points) on 16 vCPUs, summing to 2.3 min.", "BoltzTraP2, band interpolation and Boltzmann transport, 4 runs (12 atoms, 7 bands): from 6 s (40 irreducible k-points) to 8 s (612 irreducible k-points) on 4 vCPUs (Intel Xeon), summing to 26 s.", "Together these used 40 vCPU-minutes."]}}